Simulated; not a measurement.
{"formula": "ScGa", "space_group": "I4_1/amd", "property": "electric field gradients and quadrupole couplings", "method": {"name": "r²SCAN", "program": "dft", "known_error": "In our tests on 74 crystals, 83 quadrupole couplings of various elements lay typically 10% from the measured ones, and within 25% four times in five, though small ones can be far off."}, "notes": ["The gradients are for atoms at rest. Vzz is the tensor's principal value of largest size. A coupling is the size of eQVzz/h, for the isotope's tabulated quadrupole moment Q (Stone, IAEA, INDC(NDS)-0833, 2021)."], "caution": "Some of these results are doubtful; see the notes after them.", "values": {"sites": {"Sc": {"Vzz_1e21_V_per_m2": -0.43, "asymmetry": 0.12, "isotope": "45Sc", "quadrupole_coupling_size_MHz": 2.29, "highest_NQR_line_MHz": 0.491}, "Ga": {"Vzz_1e21_V_per_m2": 2.36, "asymmetry": 0.88, "Vzz_axis": "at right angles to c", "isotope": "69Ga", "quadrupole_coupling_size_MHz": 9.76, "highest_NQR_line_MHz": 5.48}}}, "structure": {"origin_choice": 2, "cell": {"a": 3.963, "c": 20.268}, "sites": [["Sc", "8e", 0, 0.25, 0.0691], ["Ga", "8e", 0, 0.25, 0.2101]], "relaxed_in": "r²SCAN", "starting_structure": "a calculated one from the Alexandria database"}, "ground_state": {"method": "r²SCAN", "program": "dft", "energy_above_hull_meV_per_atom": 0, "magnetic_order": "none"}, "notes_on_the_results": {"notes": ["By Löwdin's projections, Ga's p orbital along the axis of Vzz holds 0.81 electrons, and the two across it 0.96 each on average. These counts move charge from anions to cations, so they compare only between sites with like neighbours, and to about 0.03 electron. In our tests an imbalance of under 0.2 electron followed the gradient poorly.", "At Sc, a coarser mesh of k-points may change the gradient by up to a quarter, or by 0.04 × 10²¹ V/m² where it is small.", "Where the asymmetry is near 1, Vzz's sign and axis say little."]}, "run_times": {"this_property": ["r²SCAN single point with electric field gradients (8 atoms, 2,700 k-points): 9 s on 16 vCPUs (AMD EPYC).", "r²SCAN single point with electric field gradients (8 atoms, 1,152 k-points): 28 s on 4 vCPUs (Intel Xeon).", "r²SCAN single point (8 atoms, 675 k-points): 27 s on 4 vCPUs (Intel Xeon).", "Together these used 6.1 vCPU-minutes."]}}